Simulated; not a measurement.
{"formula": "ZrV2B6", "space_group": "P6/mmm", "property": "relaxed structure and formation energy", "method": {"name": "r²SCAN", "program": "dft", "known_error": "On magnetic metals in our tests, it missed measured formation enthalpies by 0.08 eV per atom and volumes by 2% on average. Its competing phases and elements may have used any of our builds. Put on one zero, their energies agreed within 0.13 meV per atom in nine of ten, but about one magnetic run in fifty ended in another state."}, "notes": ["A learned potential took the relaxation's first steps, and DFT finished it. No distortion of lower symmetry was looked for, except any that an order of spins or orbitals brings, so the crystal may be unstable against one.", "The hull is built from a list of measured and predicted phases of these elements, in the same method. Most of those were relaxed by a learned potential and then loosely by DFT, which in a few left the potential's cell as it was.", "In our tests the cohesive energies of 22 transition metals missed by 0.4 eV per atom on average, and a compound carries its elements' errors in proportion.", "The states at the Fermi level are averaged over about 0.1 eV.", "The formation energy is relative to ω-Zr (lower in r²SCAN than its usual form), bcc V and α-rhombohedral B.", "Our list of phases has no other structure of this formula, so none was compared."], "caution": "Some of these results are doubtful; see the notes after them.", "structure": {"cell": {"a": 5.276, "c": 3.275}, "sites": [["Zr", "1a", 0, 0, 0], ["V", "2c", "1/3", "2/3", 0], ["B", "6k", 0.3394, 0, 0.5]], "relaxed_in": "r²SCAN", "before_relaxation": {"source": "a calculated one from the Alexandria database", "space_group": "P6/mmm", "cell": {"a": 5.302, "c": 3.239}, "sites": [["Zr", "1a", 0, 0, 0], ["V", "2c", "1/3", "2/3", 0], ["B", "6k", 0.34, 0, 0.5]]}}, "values": {"formation_energy_eV_per_atom": -0.781, "energy_above_hull_meV_per_atom": 89, "cohesive_energy_eV_per_atom": 6.58, "band_gap_eV": 0.0, "states_at_fermi_level_per_eV_per_atom": 0.4, "unenhanced_sommerfeld_coefficient_mJ_per_K2_per_mol_of_atoms": 0.94, "density_g_per_cm3": 5.43, "volume_Å3_per_atom": 8.77, "magnetic_order": "antiferromagnetic", "kind_of_order_is_decided_in_this_method": true, "net_moment_μB_per_formula_unit": 0.0, "dimensions_of_bonding": 3, "is_polar": false, "nearest_neighbours_Å": {"B–B": 1.69, "V–B": 2.39, "Zr–B": 2.43}, "neighbours": {"Zr": "12 B at 2.43 Å, 6 V at 3.05 Å and 2 Zr at 3.28 Å", "V": "12 B at 2.39 Å, 3 Zr at 3.05 Å and 5 V (3 at 3.05 and 2 at 3.28 Å)", "B": "3 B (1 at 1.69 and 2 at 1.79 Å), 4 V at 2.39 Å and 2 Zr at 2.43 Å"}, "lowest_mixture_of_other_formulas": [{"formula": "VB2", "space_group": "P6/mmm", "share_of_atoms": 0.667, "formation_energy_eV_per_atom": -0.774, "structure_is_from": "the Materials Project"}, {"formula": "ZrB2", "space_group": "P6/mmm", "share_of_atoms": 0.333, "formation_energy_eV_per_atom": -1.063, "structure_is_from": "the Materials Project"}], "energy_above_that_mixture_meV_per_atom": 89}, "notes_on_the_results": {"notes": ["Only some starts reach its moments, and DFT often gives such a metal moments that the real one lacks, so this one's may not be real."]}, "run_times": {"relaxation_and_ground_state": ["The learned potential PET-OMat, first guess at the structure, which DFT may not use (9 atoms): 9 s on 4 vCPUs (AMD EPYC).", "r²SCAN single point, 14 runs: from 3 s (9 atoms, 528 k-points, light settings) to 18 s (18 atoms, 294 k-points, spin-polarised, light settings) on 4 vCPUs (AMD EPYC), summing to 2.0 min.", "r²SCAN single point, 6 runs (18 atoms, spin-polarised): from 9 s to 14 s (both of those: 288 k-points, light settings) on 16 vCPUs (AMD EPYC), summing to 70 s.", "r²SCAN relaxation, 9 runs: from 6 s (9 atoms, 1,600 k-points, 5 steps) to 24 s (18 atoms, 800 k-points, spin-polarised, 6 steps) on 16 vCPUs (AMD EPYC), summing to 1.8 min.", "r²SCAN single point with band energies (18 atoms, 800 k-points, bands at 231 k-points, spin-polarised): 23 s on 16 vCPUs (AMD EPYC).", "Together these used 62 vCPU-minutes."]}}